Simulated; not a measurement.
{"formula": "Nb4Mo3Mn", "space_group": "P4/mmm", "property": "electric field gradients and quadrupole couplings", "method": {"name": "r²SCAN", "program": "dft", "known_error": "In our tests on 74 crystals, none a known magnet or with a U, 83 quadrupole couplings lay typically 10% from the measured ones, but small ones can be far off, and in four salts with nearly degenerate d orbitals Fe's Mössbauer splittings were mostly 1.6 to 3 times too large."}, "notes": ["The gradients are those of the magnetic state, whose order, uneven filling of the orbitals or slight distortion can give a site a gradient or an asymmetry that the structure's symmetry forbids. An NQR line leaves out the hyperfine field of that order, which would split it.", "The remaining notes are on the crystal's structure and ground state.", "r²SCAN can give a metal moments that are too large, or that the real one lacks, and can choose the wrong order."], "caution": "Some of these results are doubtful; see the notes after them.", "structure": {"cell": {"a": 3.21, "c": 12.733}, "sites": [["Nb", "2g", 0, 0, 0.1265], ["Nb", "2g", 0, 0, 0.3767], ["Mo", "1c", 0.5, 0.5, 0], ["Mo", "2h", 0.5, 0.5, 0.254], ["Mn", "1d", 0.5, 0.5, 0.5]], "relaxed_in": "r²SCAN", "starting_structure": "a calculated one from the Alexandria database"}, "values": {"sites": null}, "ground_state": {"method": "r²SCAN", "program": "dft", "energy_above_hull_meV_per_atom": 37, "magnetic_order": "antiferromagnetic"}, "notes_on_the_results": {"notes": ["The gradients are for atoms at rest. Vzz is the tensor's principal value of largest size, in 10²¹ V/m², and η its asymmetry. C_Q is the size of eQVzz/h, for ⁹³Nb, which has spin 9/2 and Q = −320 mb (Stone, IAEA, INDC(NDS)-0833, 2021). A site's number counts its element's sites in the structure's order. None is given as a value, since a gradient at Nb didn't settle.", "The gradient at Nb1 didn't settle, since its Vzz of about −0.30 changes by 0.20 on a coarser mesh of k-points.", "At Nb2, Vzz = +1.12 along c and η = 0, so ⁹³Nb has C_Q = 8.65 MHz and its highest NQR line at 1.44 MHz. A coarser mesh of k-points changes it by 6%.", "By Löwdin's projections, Nb2's d orbitals hold 4.34 electrons, and dxy + dx²−y² − (dxz + dyz)/2 − dz² is +0.01, with z along the axis of Vzz. These counts move charge from anions to cations, so they compare only between sites with like neighbours, and to about 0.03 electron. A positive imbalance makes Vzz more positive, but uneven p orbitals, which aren't counted, often outweigh it.", "Vzz at other sites: Mo1 +0.24, Mo2 +1.50, Mn −2.36. Vzz at Mo1 is unsure, since it changes much with the k-points.", "At another element's site that isn't called unsure, a coarser mesh of k-points may change the gradient by up to a quarter, or by 0.04 × 10²¹ V/m² where it is small."]}, "run_times": {"this_property": ["r²SCAN single point with electric field gradients, 2 runs (16 atoms, spin-polarised): 31 s (324 k-points) and 46 s (784 k-points) on 16 vCPUs (AMD EPYC).", "r²SCAN single point (16 atoms, 324 k-points, spin-polarised): 43 s on 16 vCPUs (AMD EPYC).", "Together these used 32 vCPU-minutes."]}}